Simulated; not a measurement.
{"formula": "SrCu3Si", "space_group": "Imma", "property": "Bader charges", "method": {"name": "r²SCAN, with Bader's analysis of the density", "program": "our DFT code", "known_error": "In our tests on over 100 crystals, our DFT code's and VASP's mean charges of an element differed by 0.01 e in the median, and by about 0.3 e at most, in perchlorates, where our DFT code's match a calculation with all the electrons."}, "notes": ["Sites are numbered by element in the order of the structure's list, and are given only where an element's atoms differ by 0.05 e or more.", "A Bader charge is not an oxidation state: in a salt it's usually smaller, and in an alloy it also counts how the atoms share the space.", "Our own script averages the atoms' charges, and gives any maximum of the density on a bond between two like atoms of a non-metal or metalloid to those atoms.", "Electrons between the atoms, as in an electride, count as an atom's unless the density has a maximum there."], "values": {"mean_charges_e": {"Sr": 1.38, "Cu": -0.35, "Si": -0.34}, "charges_of_unlike_sites_e": {"Cu1": -0.31, "Cu2": -0.36}, "mean_basin_volumes_Å3": {"Sr": 19.4, "Cu": 16.9, "Si": 20.0}}, "structure": {"cell": {"a": 5.437, "b": 8.929, "c": 7.421}, "sites": [["Sr", "4e", 0, 0.25, 0.4258], ["Cu", "4e", 0, 0.25, 0.8816], ["Cu", "8g", 0.25, 0.5494, 0.25], ["Si", "4a", 0, 0, 0]], "relaxed_in": "r²SCAN", "starting_structure": "a calculated one from the Alexandria database"}, "ground_state": {"method": "r²SCAN", "program": "our DFT code", "energy_above_hull_meV_per_atom": 63, "magnetic_order": "none"}, "run_times": {"this_property": ["Our DFT code, r²SCAN single point with Bader charges (10 atoms, 576 k-points): 73 s on 4 vCPUs (Intel Xeon)."]}}